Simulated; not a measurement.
{"material": "amorphous Si₀.₅Ti₀.₅O₁.₂₂N₀.₅₂ on InGaP₂", "family": "amorphous insulators on silicon, germanium and other cubic channels", "design": {"channel": "InGaP2", "host": "Ti", "guest": "Si", "share": 0.5, "nitrogen": 0.3}, "what": "one periodic stack of amorphous Si₀.₅Ti₀.₅O₁.₂₂N₀.₅₂ and InGaP₂(001), with two interfaces", "formula": "Ga24In24Ti26N30O71P40Si26", "method": "A stack is periodic, with two abrupt interfaces on InGaP₂(001), and has no native oxide, interlayer, hydrogen or fixed charge. Both of the channel's faces end in Ga and In. The insulator has just enough extra anions to take the electrons of the faces' cut bonds. The channel is an unstrained, ordered cell of eight atoms, and not a random alloy. The insulator was melted and quenched between the faces by the learned potential PET-MAD, with every mass set to 25 u, under restraints that keep the channel whole, its back bonds free of anions, the anions apart and the film unpolarised. Then r²SCAN relaxed it for up to about eight steps at one k-point, with the channel's inner planes held, and lined up the two sides by the potentials at their atoms. The insulator's edges are medians over 6 cells of the glass alone, which PET-MAD quenched and r²SCAN relaxed. They are from PBE0 with 1/ε∞ of exact exchange, in one snapshot of PET-MAD's zero-point and 300 K vibrations. The channel's edges are HSE06's at r²SCAN's lattice, with the valence edge raised as spin–orbit coupling raises r²SCAN's. The code is our DFT code, but for the channel's lattice and spin–orbit shift and the glass's ε∞, which are VASP's.", "check_against_measurements": {"summary": "This method failed its check, against internal photoemission from one group on 12 channels and photoemission from seven groups on silicon. Between channels, a change in the insulator's conduction edge over the channel's valence edge was 0.68 eV off (root mean square), where 0.5 was allowed and predicting no change gives 0.70. A change of insulator was 0.69 eV off for electrons, against 0.64, and 0.87 for holes, against 0.92. Without silica, both were about twice as far off as predicting no change. Against internal photoemission, the conduction edges of insulators other than silica lay 0.5 eV too low on silicon, on average, and 0.5 eV too high on germanium. Barriers for holes were 0.7 eV too high on average, and Al₂O₃'s and HfO₂'s on silicon 0.9 to 2.3 eV too high. Nine of the alloy channels weren't compared, SiGe among them. The channel's gap, which the barrier for electrons subtracts, is unchecked, as are the density, the permittivity and the bonds.", "properties": {}}, "caveats": ["The potential feels no long-range field, and it sets where the ions near the interface end up, and so the interface's dipole. Melting eight pairs again in r²SCAN moved their mean barriers by up to 0.7 eV, and the standard errors leave that out.", "A stack has a gap if r²SCAN gives it over 0.3 eV at its one k-point. The others are averaged in, and the mean is unsound if they are the majority.", "By our own rule, a cell is partly crystallised if its cations' strongest Bragg peak is over half a perfect crystal's. Glassy ones have 0.15 to 0.4 of it, and some lie between.", "The hybrid's gaps of these glasses can miss those of real films by about 2 eV either way. Silica's is 9.9 eV against a measured 8.9 (Afanas'ev and Stesmans, 2000)."], "this_stack": {"electron_barrier_ev": 1.302, "hole_barrier_ev": 1.524, "r2scan_gap_at_one_k_point_ev": 1.555}, "mean_of_all_stacks": {"electron_barrier_ev": 1.148, "hole_barrier_ev": 1.683, "percent_with_a_gap": 100.0}, "partly_crystallised": false, "strongest_bragg_peak_of_the_cations": 0.197, "mean_atom_of_the_channel_faces": {"bonds_to_insulator_anions": 2.0, "bonds_to_insulator_cations": 0.438, "bonds_along_the_face": 0.0, "share_with_under_four_bonds": 0.062}, "largest_force_left_ev_angstrom": 0.081, "quench_ps": 13.8, "structure_from_learned_potential": {"lattice_angstrom": [[11.355, 0.0, 0.0], [0.0, 11.355, 0.0], [0.0, 0.0, 32.987]], "sites_fractional": [["Ga", 0.0077, 0.0505, 0.4261], ["In", 0.2358, 0.2504, 0.429], ["Ga", 0.0383, 0.5327, 0.425], ["In", 0.2379, 0.7426, 0.4171], ["Ga", 0.5096, 0.0061, 0.4398], ["In", 0.731, 0.2361, 0.4337], ["Ga", 0.5046, 0.5163, 0.4237], ["In", 0.7349, 0.741, 0.4322], ["P", 0.1229, 0.3848, 0.3829], ["P", 0.3949, 0.1323, 0.3936], ["P", 0.1123, 0.8963, 0.3874], ["P", 0.3919, 0.6345, 0.381], ["P", 0.6113, 0.373, 0.3884], ["P", 0.8778, 0.1479, 0.383], ["P", 0.6085, 0.878, 0.39], ["P", 0.8919, 0.6425, 0.3883], ["Ga", 0.0039, 0.2602, 0.3424], ["In", 0.2606, 0.0097, 0.3454], ["Ga", 0.0017, 0.7597, 0.3438], ["In", 0.2552, 0.5034, 0.3409], ["Ga", 0.5001, 0.2508, 0.3446], ["In", 0.7497, 0.0014, 0.3459], ["Ga", 0.5086, 0.7593, 0.342], ["In", 0.7572, 0.5041, 0.3466], ["P", 0.1144, 0.125, 0.3012], ["P", 0.3856, 0.375, 0.3012], ["P", 0.1144, 0.625, 0.3012], ["P", 0.3856, 0.875, 0.3012], ["P", 0.6144, 0.125, 0.3012], ["P", 0.8856, 0.375, 0.3012], ["P", 0.6144, 0.625, 0.3012], ["P", 0.8856, 0.875, 0.3012], ["Ga", 0.0, 0.0, 0.2582], ["In", 0.25, 0.25, 0.2582], ["Ga", 0.0, 0.5, 0.2582], ["In", 0.25, 0.75, 0.2582], ["Ga", 0.5, 0.0, 0.2582], ["In", 0.75, 0.25, 0.2582], ["Ga", 0.5, 0.5, 0.2582], ["In", 0.75, 0.75, 0.2582], ["P", 0.1144, 0.375, 0.2151], ["P", 0.3856, 0.125, 0.2151], ["P", 0.1144, 0.875, 0.2151], ["P", 0.3856, 0.625, 0.2151], ["P", 0.6144, 0.375, 0.2151], ["P", 0.8856, 0.125, 0.2151], ["P", 0.6144, 0.875, 0.2151], ["P", 0.8856, 0.625, 0.2151], ["Ga", 0.0, 0.25, 0.1721], ["In", 0.25, 0.0, 0.1721], ["Ga", 0.0, 0.75, 0.1721], ["In", 0.25, 0.5, 0.1721], ["Ga", 0.5, 0.25, 0.1721], ["In", 0.75, 0.0, 0.1721], ["Ga", 0.5, 0.75, 0.1721], ["In", 0.75, 0.5, 0.1721], ["P", 0.1144, 0.125, 0.1291], ["P", 0.3856, 0.375, 0.1291], ["P", 0.1144, 0.625, 0.1291], ["P", 0.3856, 0.875, 0.1291], ["P", 0.6144, 0.125, 0.1291], ["P", 0.8856, 0.375, 0.1291], ["P", 0.6144, 0.625, 0.1291], ["P", 0.8856, 0.875, 0.1291], ["Ga", 0.9969, 0.0002, 0.0861], ["In", 0.2492, 0.2523, 0.0855], ["Ga", 0.0088, 0.4956, 0.086], ["In", 0.252, 0.7469, 0.0865], ["Ga", 0.4999, 0.9952, 0.0838], ["In", 0.7602, 0.2378, 0.0881], ["Ga", 0.5005, 0.5009, 0.0887], ["In", 0.7434, 0.7553, 0.083], ["P", 0.1131, 0.3725, 0.0383], ["P", 0.3896, 0.1256, 0.0421], ["P", 0.1242, 0.8785, 0.0435], ["P", 0.3792, 0.6124, 0.045], ["P", 0.6205, 0.3736, 0.0525], ["P", 0.8661, 0.0981, 0.0437], ["P", 0.6039, 0.8686, 0.0332], ["P", 0.8915, 0.6236, 0.0424], ["Ga", 0.9843, 0.2255, 0.0066], ["In", 0.2224, 0.0397, 0.0021], ["Ga", 0.9891, 0.7711, 0.0058], ["In", 0.2863, 0.4655, 0.9961], ["Ga", 0.5246, 0.246, 0.0054], ["In", 0.7128, 0.9994, 0.9801], ["Ga", 0.4778, 0.7316, 0.9973], ["In", 0.7723, 0.4685, 0.009], ["N", 0.223, 0.2574, 0.6056], ["Si", 0.7393, 0.2754, 0.9542], ["N", 0.41, 0.8187, 0.8141], ["Si", 0.5012, 0.1875, 0.8109], ["Si", 0.3074, 0.3747, 0.8059], ["Si", 0.4324, 0.903, 0.6256], ["O", 0.7561, 0.3374, 0.8178], ["N", 0.2018, 0.3399, 0.4876], ["N", 0.2101, 0.3556, 0.8458], ["O", 0.7387, 0.6344, 0.8303], ["O", 0.1164, 0.1345, 0.8662], ["N", 0.8824, 0.8707, 0.6528], ["N", 0.1654, 0.614, 0.4543], ["O", 0.7957, 0.2405, 0.7435], ["O", 0.1548, 0.5317, 0.6124], ["Ti", 0.3919, 0.6442, 0.8277], ["O", 0.9885, 0.3761, 0.7192], ["N", 0.4903, 0.6172, 0.6152], ["Ti", 0.2662, 0.4066, 0.6099], ["Ti", 0.7123, 0.896, 0.6572], ["O", 0.1469, 0.6869, 0.6716], ["Ti", 0.0719, 0.8831, 0.5604], ["N", 0.8298, 0.5298, 0.5231], ["Si", 0.1231, 0.6783, 0.4995], ["Ti", 0.3606, 0.9058, 0.9138], ["O", 0.2314, 0.8048, 0.7295], ["Si", 0.2692, 0.749, 0.6866], ["O", 0.0211, 0.9748, 0.9168], ["O", 0.7322, 0.7503, 0.6181], ["O", 0.3547, 0.4172, 0.5549], ["O", 0.9522, 0.6483, 0.626], ["O", 0.9275, 0.1493, 0.677], ["O", 0.8856, 0.8847, 0.9857], ["N", 0.1233, 0.7896, 0.6025], ["N", 0.2107, 0.9883, 0.5823], ["Ti", 0.1029, 0.6337, 0.9162], ["Ti", 0.8478, 0.715, 0.5226], ["O", 0.3531, 0.1489, 0.5506], ["Ti", 0.569, 0.7311, 0.5956], ["N", 0.2504, 0.5764, 0.937], ["O", 0.059, 0.2459, 0.7943], ["O", 0.8401, 0.5342, 0.8895], ["N", 0.0934, 0.1577, 0.4549], ["N", 0.7542, 0.8158, 0.4913], ["Ti", 0.6765, 0.3292, 0.8658], ["O", 0.4518, 0.0457, 0.6267], ["O", 0.4182, 0.7308, 0.5019], ["Si", 0.1146, 0.8318, 0.7569], ["O", 0.3954, 0.4878, 0.8105], ["O", 0.6589, 0.0701, 0.4568], ["O", 0.0682, 0.4804, 0.9096], ["O", 0.0051, 0.8861, 0.7316], ["O", 0.5525, 0.844, 0.6447], ["N", 0.0251, 0.5034, 0.8081], ["O", 0.0414, 0.6642, 0.8632], ["O", 0.0516, 0.714, 0.776], ["O", 0.7032, 0.0404, 0.6315], ["O", 0.227, 0.4002, 0.7649], ["O", 0.8618, 0.3138, 0.9795], ["O", 0.1786, 0.8091, 0.5163], ["Si", 0.8762, 0.7663, 0.6147], ["Ti", 0.6675, 0.5858, 0.7295], ["O", 0.7277, 0.9069, 0.7108], ["Si", 0.7026, 0.7489, 0.8035], ["O", 0.8165, 0.8021, 0.78], ["Si", 0.0888, 0.6369, 0.8156], ["O", 0.9374, 0.4473, 0.4544], ["O", 0.2791, 0.0297, 0.9384], ["O", 0.7616, 0.2572, 0.9063], ["Si", 0.0935, 0.2546, 0.8427], ["Si", 0.0961, 0.653, 0.6272], ["O", 0.3758, 0.441, 0.6505], ["N", 0.4978, 0.6005, 0.9568], ["N", 0.1013, 0.1555, 0.5407], ["Ti", 0.9656, 0.0167, 0.65], ["Ti", 0.9341, 0.1616, 0.5589], ["Si", 0.6537, 0.8544, 0.8889], ["Ti", 0.2412, 0.4005, 0.9012], ["O", 0.3767, 0.2499, 0.8004], ["O", 0.5048, 0.2319, 0.5064], ["O", 0.6503, 0.6564, 0.5471], ["O", 0.7569, 0.3297, 0.4846], ["O", 0.4142, 0.4986, 0.4747], ["O", 0.5899, 0.2314, 0.7751], ["Si", 0.7323, 0.3346, 0.6114], ["N", 0.4252, 0.9869, 0.491], ["N", 0.6189, 0.4767, 0.8824], ["Ti", 0.3602, 0.8576, 0.5274], ["Si", 0.4497, 0.5608, 0.6608], ["O", 0.7643, 0.3338, 0.6591], ["O", 0.894, 0.9667, 0.4526], ["N", 0.2337, 0.6775, 0.8223], ["Ti", 0.8541, 0.8146, 0.7275], ["Ti", 0.9111, 0.8767, 0.9311], ["N", 0.3726, 0.7921, 0.9542], ["O", 0.399, 0.4134, 0.902], ["Si", 0.8712, 0.4085, 0.4948], ["O", 0.845, 0.0768, 0.5254], ["O", 0.2523, 0.8744, 0.8731], ["Ti", 0.7776, 0.9801, 0.4868], ["N", 0.607, 0.6166, 0.4538], ["Si", 0.7083, 0.5214, 0.5514], ["O", 0.4354, 0.3607, 0.978], ["Si", 0.5092, 0.9155, 0.8344], ["Ti", 0.1363, 0.1066, 0.9225], ["Ti", 0.8711, 0.2832, 0.6984], ["O", 0.6928, 0.4424, 0.7513], ["N", 0.3122, 0.8574, 0.6519], ["N", 0.7553, 0.9256, 0.918], ["N", 0.6481, 0.1743, 0.9749], ["O", 0.7986, 0.6675, 0.712], ["Ti", 0.2707, 0.4722, 0.5048], ["O", 0.5536, 0.2346, 0.8536], ["Ti", 0.9678, 0.4738, 0.8634], ["Si", 0.0905, 0.2394, 0.4981], ["N", 0.0843, 0.1368, 0.9745], ["Si", 0.3799, 0.6564, 0.9303], ["O", 0.1173, 0.9819, 0.6587], ["O", 0.6736, 0.4062, 0.9589], ["O", 0.7283, 0.472, 0.5964], ["O", 0.5898, 0.4566, 0.5311], ["Si", 0.4623, 0.1004, 0.5227], ["N", 0.6491, 0.8552, 0.8347], ["O", 0.677, 0.7127, 0.9007], ["O", 0.01, 0.7258, 0.9491], ["O", 0.4101, 0.6634, 0.8821], ["N", 0.9126, 0.8062, 0.5657], ["O", 0.5725, 0.0595, 0.5522], ["O", 0.9755, 0.3172, 0.8629], ["Si", 0.7128, 0.5912, 0.8768], ["O", 0.4911, 0.0449, 0.8131], ["O", 0.9713, 0.0358, 0.5946], ["N", 0.5109, 0.9188, 0.8884], ["O", 0.2051, 0.2705, 0.925], ["Si", 0.2202, 0.1407, 0.5734], ["O", 0.9656, 0.3075, 0.5146], ["O", 0.1721, 0.9, 0.7961], ["Si", 0.7063, 0.3136, 0.7724], ["Ti", 0.5277, 0.607, 0.4996], ["O", 0.5676, 0.5491, 0.689], ["N", 0.4388, 0.847, 0.5765], ["Ti", 0.0685, 0.3853, 0.768], ["O", 0.169, 0.5773, 0.5306], ["O", 0.3706, 0.6517, 0.6883], ["Si", 0.1946, 0.9095, 0.6258], ["Ti", 0.5837, 0.111, 0.6042], ["O", 0.6144, 0.6902, 0.769], ["O", 0.985, 0.7082, 0.4939], ["Ti", 0.4986, 0.3326, 0.5503], ["Si", 0.2639, 0.8311, 0.826], ["O", 0.8354, 0.2623, 0.5872], ["Ti", 0.5237, 0.4543, 0.9347], ["N", 0.5944, 0.2788, 0.5952]]}, "structure_after_r2scan": {"lattice_angstrom": [[11.355, 0.0, 0.0], [0.0, 11.355, 0.0], [0.0, 0.0, 32.987]], "sites_fractional": [["Ga", 0.0087, 0.0381, 0.4266], ["In", 0.234, 0.24, 0.4302], ["Ga", 0.0396, 0.5225, 0.4267], ["In", 0.24, 0.7338, 0.4203], ["Ga", 0.5098, 0.9971, 0.4404], ["In", 0.7302, 0.2267, 0.435], ["Ga", 0.5058, 0.5069, 0.4247], ["In", 0.7353, 0.7319, 0.4335], ["P", 0.1238, 0.3778, 0.3837], ["P", 0.3959, 0.1279, 0.3942], ["P", 0.1151, 0.8872, 0.3881], ["P", 0.3935, 0.6296, 0.3824], ["P", 0.613, 0.3656, 0.389], ["P", 0.8799, 0.1427, 0.3843], ["P", 0.6094, 0.8706, 0.3906], ["P", 0.8948, 0.6368, 0.3896], ["Ga", 0.0018, 0.2573, 0.3428], ["In", 0.2594, 0.007, 0.3461], ["Ga", 0.0009, 0.7566, 0.3441], ["In", 0.2536, 0.5016, 0.3417], ["Ga", 0.4989, 0.2483, 0.3446], ["In", 0.7486, 0.9993, 0.3465], ["Ga", 0.5065, 0.7565, 0.3423], ["In", 0.7563, 0.5018, 0.3474], ["P", 0.1144, 0.125, 0.3012], ["P", 0.3856, 0.375, 0.3012], ["P", 0.1144, 0.625, 0.3012], ["P", 0.3856, 0.875, 0.3012], ["P", 0.6144, 0.125, 0.3012], ["P", 0.8856, 0.375, 0.3012], ["P", 0.6144, 0.625, 0.3012], ["P", 0.8856, 0.875, 0.3012], ["Ga", 0.0, 0.0, 0.2582], ["In", 0.25, 0.25, 0.2582], ["Ga", 0.0, 0.5, 0.2582], ["In", 0.25, 0.75, 0.2582], ["Ga", 0.5, 0.0, 0.2582], ["In", 0.75, 0.25, 0.2582], ["Ga", 0.5, 0.5, 0.2582], ["In", 0.75, 0.75, 0.2582], ["P", 0.1144, 0.375, 0.2151], ["P", 0.3856, 0.125, 0.2151], ["P", 0.1144, 0.875, 0.2151], ["P", 0.3856, 0.625, 0.2151], ["P", 0.6144, 0.375, 0.2151], ["P", 0.8856, 0.125, 0.2151], ["P", 0.6144, 0.875, 0.2151], ["P", 0.8856, 0.625, 0.2151], ["Ga", 0.0, 0.25, 0.1721], ["In", 0.25, 0.0, 0.1721], ["Ga", 0.0, 0.75, 0.1721], ["In", 0.25, 0.5, 0.1721], ["Ga", 0.5, 0.25, 0.1721], ["In", 0.75, 0.0, 0.1721], ["Ga", 0.5, 0.75, 0.1721], ["In", 0.75, 0.5, 0.1721], ["P", 0.1144, 0.125, 0.1291], ["P", 0.3856, 0.375, 0.1291], ["P", 0.1144, 0.625, 0.1291], ["P", 0.3856, 0.875, 0.1291], ["P", 0.6144, 0.125, 0.1291], ["P", 0.8856, 0.375, 0.1291], ["P", 0.6144, 0.625, 0.1291], ["P", 0.8856, 0.875, 0.1291], ["Ga", 0.9967, 0.9996, 0.0857], ["In", 0.2484, 0.2529, 0.0851], ["Ga", 0.0082, 0.4966, 0.0856], ["In", 0.2511, 0.7473, 0.0862], ["Ga", 0.4999, 0.9939, 0.0837], ["In", 0.7599, 0.2377, 0.0882], ["Ga", 0.4989, 0.5021, 0.0887], ["In", 0.7436, 0.755, 0.0825], ["P", 0.1113, 0.3724, 0.0382], ["P", 0.3885, 0.1245, 0.0425], ["P", 0.1227, 0.8781, 0.0429], ["P", 0.3751, 0.6097, 0.0448], ["P", 0.6192, 0.374, 0.0533], ["P", 0.8631, 0.0957, 0.0437], ["P", 0.6009, 0.8655, 0.0331], ["P", 0.8909, 0.6238, 0.0416], ["Ga", 0.9821, 0.2248, 0.0073], ["In", 0.2217, 0.0393, 0.002], ["Ga", 0.9872, 0.7725, 0.0044], ["In", 0.2824, 0.4642, 0.9946], ["Ga", 0.5232, 0.2464, 0.0065], ["In", 0.7088, 0.9958, 0.98], ["Ga", 0.4726, 0.7279, 0.9967], ["In", 0.7705, 0.4671, 0.0093], ["N", 0.2234, 0.2419, 0.6069], ["Si", 0.7359, 0.2727, 0.9553], ["N", 0.3998, 0.8158, 0.8146], ["Si", 0.4959, 0.1834, 0.8114], ["Si", 0.3015, 0.3697, 0.8058], ["Si", 0.4276, 0.8872, 0.626], ["O", 0.7546, 0.3297, 0.8186], ["N", 0.2002, 0.3276, 0.4893], ["N", 0.205, 0.3535, 0.846], ["O", 0.7288, 0.6266, 0.8299], ["O", 0.1173, 0.132, 0.8664], ["N", 0.8776, 0.8556, 0.6543], ["N", 0.1685, 0.6006, 0.4566], ["O", 0.7923, 0.2306, 0.7448], ["O", 0.1501, 0.5144, 0.6136], ["Ti", 0.3888, 0.6387, 0.8261], ["O", 0.9836, 0.3635, 0.7178], ["N", 0.4849, 0.6029, 0.6161], ["Ti", 0.2649, 0.3919, 0.6098], ["Ti", 0.7062, 0.8829, 0.6574], ["O", 0.1419, 0.6719, 0.6723], ["Ti", 0.0676, 0.8669, 0.5614], ["N", 0.8312, 0.5162, 0.5248], ["Si", 0.1255, 0.6648, 0.5015], ["Ti", 0.3518, 0.9021, 0.913], ["O", 0.2251, 0.7929, 0.7297], ["Si", 0.2644, 0.7334, 0.6872], ["O", 0.0103, 0.9798, 0.9173], ["O", 0.7277, 0.7346, 0.6198], ["O", 0.3535, 0.4039, 0.556], ["O", 0.9477, 0.6322, 0.628], ["O", 0.9241, 0.131, 0.6793], ["O", 0.8828, 0.886, 0.9853], ["N", 0.1205, 0.772, 0.6029], ["N", 0.2049, 0.9724, 0.5841], ["Ti", 0.0996, 0.6338, 0.9143], ["Ti", 0.8467, 0.701, 0.5239], ["O", 0.35, 0.1283, 0.5518], ["Ti", 0.5658, 0.7149, 0.5962], ["N", 0.2451, 0.5766, 0.9365], ["O", 0.0536, 0.2409, 0.7948], ["O", 0.8348, 0.5311, 0.8892], ["N", 0.0947, 0.1432, 0.4567], ["N", 0.7544, 0.8046, 0.4931], ["Ti", 0.6736, 0.3205, 0.8662], ["O", 0.4462, 0.0298, 0.6275], ["O", 0.4172, 0.715, 0.5024], ["Si", 0.1077, 0.8225, 0.7564], ["O", 0.3904, 0.4822, 0.8107], ["O", 0.6592, 0.0598, 0.4576], ["O", 0.062, 0.481, 0.9102], ["O", 0.9975, 0.8781, 0.732], ["O", 0.5477, 0.8278, 0.6449], ["N", 0.0202, 0.4928, 0.8075], ["O", 0.0364, 0.6575, 0.8612], ["O", 0.0457, 0.703, 0.7747], ["O", 0.6986, 0.0277, 0.6325], ["O", 0.2223, 0.3941, 0.7647], ["O", 0.8579, 0.3127, 0.9807], ["O", 0.1814, 0.795, 0.5176], ["Si", 0.8715, 0.7499, 0.6167], ["Ti", 0.6608, 0.577, 0.7298], ["O", 0.7196, 0.8952, 0.7109], ["Si", 0.6934, 0.7413, 0.803], ["O", 0.8086, 0.794, 0.7803], ["Si", 0.0845, 0.6265, 0.8138], ["O", 0.9378, 0.4363, 0.4556], ["O", 0.2731, 0.0278, 0.9379], ["O", 0.7584, 0.2522, 0.9077], ["Si", 0.0896, 0.2514, 0.8429], ["Si", 0.0919, 0.6363, 0.6278], ["O", 0.3719, 0.4249, 0.6513], ["N", 0.4915, 0.5958, 0.9568], ["N", 0.099, 0.142, 0.5424], ["Ti", 0.9622, 0.0015, 0.6506], ["Ti", 0.9311, 0.1467, 0.5597], ["Si", 0.645, 0.8481, 0.8885], ["Ti", 0.2344, 0.3996, 0.9011], ["O", 0.3708, 0.2448, 0.8016], ["O", 0.5004, 0.2171, 0.5074], ["O", 0.6514, 0.6417, 0.5483], ["O", 0.7567, 0.3179, 0.4863], ["O", 0.4165, 0.4831, 0.4755], ["O", 0.5845, 0.2291, 0.776], ["Si", 0.728, 0.3186, 0.6121], ["N", 0.4259, 0.9718, 0.4914], ["N", 0.6145, 0.4678, 0.8829], ["Ti", 0.3607, 0.8422, 0.5274], ["Si", 0.4439, 0.5454, 0.6616], ["O", 0.7587, 0.3165, 0.6599], ["O", 0.8934, 0.9522, 0.4516], ["N", 0.2292, 0.6686, 0.8211], ["Ti", 0.8472, 0.805, 0.7275], ["Ti", 0.9049, 0.8764, 0.9304], ["N", 0.3696, 0.7899, 0.9532], ["O", 0.3917, 0.4104, 0.9034], ["Si", 0.8721, 0.3958, 0.4959], ["O", 0.8451, 0.0608, 0.5254], ["O", 0.2403, 0.8595, 0.8742], ["Ti", 0.7779, 0.9682, 0.4861], ["N", 0.6107, 0.604, 0.4556], ["Si", 0.7086, 0.5063, 0.5524], ["O", 0.4317, 0.3585, 0.9791], ["Si", 0.5014, 0.9111, 0.8339], ["Ti", 0.1311, 0.1074, 0.9231], ["Ti", 0.8672, 0.2676, 0.6987], ["O", 0.6917, 0.436, 0.7526], ["N", 0.309, 0.8399, 0.6526], ["N", 0.746, 0.9187, 0.9185], ["N", 0.6465, 0.1714, 0.977], ["O", 0.7919, 0.657, 0.7129], ["Ti", 0.2697, 0.461, 0.5046], ["O", 0.5481, 0.2283, 0.8547], ["Ti", 0.9628, 0.4699, 0.8632], ["Si", 0.0895, 0.2254, 0.4997], ["N", 0.0817, 0.1351, 0.9758], ["Si", 0.3766, 0.6533, 0.9291], ["O", 0.1113, 0.9605, 0.6602], ["O", 0.6679, 0.4021, 0.9602], ["O", 0.7271, 0.4562, 0.5974], ["O", 0.5907, 0.4425, 0.5318], ["Si", 0.4602, 0.0848, 0.5235], ["N", 0.6396, 0.8473, 0.8345], ["O", 0.6688, 0.7063, 0.9003], ["O", 0.0076, 0.728, 0.9475], ["O", 0.4063, 0.6558, 0.8807], ["N", 0.9095, 0.7907, 0.5678], ["O", 0.5701, 0.0446, 0.5534], ["O", 0.9733, 0.3131, 0.8643], ["Si", 0.7057, 0.5846, 0.8765], ["O", 0.4853, 0.0409, 0.8131], ["O", 0.9676, 0.0203, 0.5951], ["N", 0.5029, 0.9137, 0.888], ["O", 0.196, 0.2726, 0.9265], ["Si", 0.2178, 0.1244, 0.5746], ["O", 0.9647, 0.2938, 0.5159], ["O", 0.1612, 0.8902, 0.7965], ["Si", 0.7039, 0.3066, 0.7731], ["Ti", 0.5288, 0.5923, 0.5004], ["O", 0.5617, 0.5341, 0.6899], ["N", 0.4363, 0.8318, 0.5769], ["Ti", 0.0636, 0.3766, 0.7665], ["O", 0.1701, 0.5632, 0.5326], ["O", 0.3645, 0.6346, 0.6901], ["Si", 0.1907, 0.8915, 0.6268], ["Ti", 0.5779, 0.0958, 0.6052], ["O", 0.6038, 0.6816, 0.7691], ["O", 0.9873, 0.6969, 0.497], ["Ti", 0.4969, 0.3201, 0.5504], ["Si", 0.2544, 0.8227, 0.8261], ["O", 0.8311, 0.2447, 0.5885], ["Ti", 0.5186, 0.4495, 0.935], ["N", 0.5891, 0.2644, 0.5958]]}, "definitions": "The barrier for holes is the channel's valence edge less the insulator's, and that for electrons is the insulator's conduction edge less the channel's. By our own rule, the glass's valence edge passes over one filled level for every 20 anions, which in oxides usually puts it 0.2 to 0.7 eV under the highest, and with nitrogen can put it further. Its conduction edge passes over up to as many empty levels that are spread over fewer than ten atoms.", "run_times": ["r²SCAN and HSE06 on the channel's crystal in our DFT code (8 atoms): 85 s on 16 vCPUs (Intel Xeon).", "melt, quench and vibrations of the glass with PET-MAD, 6 runs (115 atoms): 1,496 to 3,101 s each on 4 vCPUs (AMD EPYC).", "r²SCAN relaxation of the glass in our DFT code, 6 runs (115 atoms): 349 to 1,073 s each on 16 vCPUs (Intel Xeon).", "levels of the glass in our DFT code, once with HSE06 and twice with dielectric-dependent PBE0, 6 runs (115 atoms): 582 to 804 s each on 16 vCPUs (Intel Xeon).", "melt and quench of the insulator on the channel with PET-MAD, 10 runs (241 atoms): 625 to 1,534 s each on 16 vCPUs (AMD EPYC, Intel Xeon).", "r²SCAN relaxation of the stack in our DFT code, 10 runs (241 atoms): 265 to 491 s each on 16 vCPUs (Intel Xeon)."]}